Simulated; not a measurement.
{"material": "amorphous Sr₀.₆Hf₀.₄O₁.₄ on GaN", "family": "amorphous insulators on GaN and silicon carbide", "design": {"channel": "GaN", "host": "Sr", "guest": "Hf", "share": 0.4, "nitrogen": 0}, "what": "one cell of amorphous Sr₀.₆Hf₀.₄O₁.₄", "formula": "Hf17Sr25O59", "method": "Quenched from the melt with the learned potential PET-MAD, which also gave the vibrations, and relaxed with its cell in r²SCAN (our DFT code). The gap with vibrations is from one snapshot, so its difference from the gap at rest is noisy. A gap is at Γ. It passes over one filled level for every 20 anions, and up to as many empty ones that are spread over fewer than ten atoms. The optical permittivity is from r²SCAN in VASP.", "check_against_measurements": {"summary": "Barriers for holes were compared with 18 photoemission values from three groups, mostly of simple oxides on GaN. A change of insulator within one group's values was 0.63 eV off, against 1.03 eV for predicting no change, but among the metal oxides alone it was hardly better than predicting no change. Barriers for electrons failed the same check (1.6 eV off, no better than no change), and oxynitrides, the interface's own dipole and the other properties are unchecked.", "properties": {"barrier for holes": {"bar": "missed, with an error in a change of 0.63 eV, where 0.5 was allowed and predicting no change gives 1.03", "least_change_taken_as_resolved": "0.65 eV"}}, "failed": {"barrier for electrons": "an error in a change of 1.63 eV, against a bar of 0.50 and 1.60 for predicting no change"}}, "known_limit": "Against 12 measured cases on GaN and SiC, ten of this method's conduction edges were within about 0.8 eV, as often high as low. MgO's was about 3 eV too low, and that of an oxide of Al and Ti 1.5 eV too high. So a change in the barrier for electrons between insulators was no better than predicting none.", "caveats": ["By our own rule, a cell is partly crystallised if its cations' strongest Bragg peak is over half a perfect crystal's. Glassy ones have 0.15 to 0.4 of it, and some lie between.", "The hybrid's gaps of these glasses can miss those of real films by about 2 eV either way. Silica's is 9.9 eV against a measured 8.9 (Afanas'ev and Stesmans, 2000), and MgO's barriers on GaN are 2.3 eV for holes and 0.1 for electrons, against a measured 1.2 and 2.8 (Supardan and colleagues, 2019)."], "quench_ps": 13.8, "partly_crystallised": false, "density_g_cm3": 6.109, "optical_permittivity_zz": 3.353, "gap_ev": {"r2scan": 3.785, "hse06": 4.743, "dielectric_dependent_pbe0": 5.901, "dielectric_dependent_pbe0_with_vibrations": 5.527}, "cations": {"Hf": {"anions_around": 5.412, "median_bond_angstrom": 2.055}, "Sr": {"anions_around": 6.28, "median_bond_angstrom": 2.556}}, "largest_force_left_ev_angstrom": 0.032, "structure_from_learned_potential": {"lattice_angstrom": [[11.964, 0.0, 0.0], [0.0, 11.964, 0.0], [0.0, 0.0, 11.964]], "sites_fractional": [["O", 0.028, 0.1466, 0.0555], ["O", 0.1951, 0.7709, 0.7144], ["Sr", 0.2806, 0.8266, 0.9046], ["O", 0.0756, 0.3704, 0.5157], ["Sr", 0.8524, 0.1119, 0.2344], ["Sr", 0.6755, 0.458, 0.5805], ["O", 0.2524, 0.3153, 0.8194], ["Sr", 0.3227, 0.3474, 0.076], ["O", 0.3783, 0.4626, 0.2329], ["O", 0.3086, 0.1403, 0.0273], ["Hf", 0.9179, 0.998, 0.6467], ["O", 0.6799, 0.0343, 0.3245], ["Sr", 0.5939, 0.8431, 0.2751], ["O", 0.0124, 0.8981, 0.5419], ["O", 0.319, 0.2381, 0.4903], ["Hf", 0.2149, 0.5121, 0.8801], ["Hf", 0.7997, 0.2645, 0.7524], ["Sr", 0.5332, 0.0108, 0.732], ["O", 0.8622, 0.5137, 0.4706], ["Hf", 0.5581, 0.2942, 0.8471], ["O", 0.5129, 0.2969, 0.0029], ["Sr", 0.8918, 0.2665, 0.4875], ["Sr", 0.843, 0.5154, 0.8609], ["Hf", 0.2978, 0.1514, 0.8625], ["O", 0.557, 0.6193, 0.5831], ["O", 0.135, 0.1163, 0.8306], ["O", 0.12, 0.92, 0.0095], ["O", 0.9107, 0.1469, 0.719], ["O", 0.7085, 0.1422, 0.0893], ["O", 0.4437, 0.1941, 0.7766], ["Sr", 0.7021, 0.7494, 0.6399], ["O", 0.8685, 0.6327, 0.6873], ["O", 0.3604, 0.5115, 0.9571], ["Hf", 0.0284, 0.0241, 0.9235], ["O", 0.7655, 0.9436, 0.6524], ["O", 0.0816, 0.6236, 0.5215], ["O", 0.4435, 0.7511, 0.9916], ["O", 0.7159, 0.3616, 0.8708], ["O", 0.0892, 0.1288, 0.5606], ["O", 0.4609, 0.2236, 0.2885], ["Sr", 0.6222, 0.2257, 0.4152], ["Sr", 0.4771, 0.5942, 0.1243], ["Hf", 0.7227, 0.0602, 0.9541], ["Hf", 0.9649, 0.5264, 0.6016], ["O", 0.7161, 0.2612, 0.6076], ["O", 0.8842, 0.3933, 0.6772], ["O", 0.8726, 0.6747, 0.214], ["Sr", 0.8237, 0.4812, 0.2791], ["O", 0.998, 0.9373, 0.2804], ["Hf", 0.4509, 0.5947, 0.46], ["Sr", 0.1888, 0.9641, 0.655], ["O", 0.5633, 0.8093, 0.7785], ["O", 0.087, 0.5302, 0.7363], ["O", 0.7232, 0.8218, 0.4447], ["O", 0.5634, 0.029, 0.5302], ["O", 0.4721, 0.6827, 0.3219], ["O", 0.3161, 0.4857, 0.4754], ["O", 0.1341, 0.6983, 0.2768], ["Sr", 0.4882, 0.5992, 0.8028], ["Hf", 0.5866, 0.8023, 0.9426], ["O", 0.5245, 0.4237, 0.4399], ["O", 0.1363, 0.4119, 0.0019], ["O", 0.5833, 0.9763, 0.9541], ["Hf", 0.1559, 0.245, 0.4449], ["O", 0.8962, 0.3803, 0.1117], ["O", 0.6675, 0.6523, 0.9278], ["Sr", 0.6929, 0.3435, 0.0911], ["O", 0.0085, 0.9334, 0.7755], ["Hf", 0.219, 0.641, 0.6223], ["Sr", 0.1725, 0.0542, 0.1706], ["O", 0.9351, 0.3078, 0.8764], ["Sr", 0.493, 0.095, 0.1235], ["O", 0.6766, 0.1552, 0.8242], ["O", 0.534, 0.4166, 0.7401], ["Sr", 0.1585, 0.5192, 0.3517], ["Sr", 0.0128, 0.73, 0.8088], ["O", 0.6769, 0.8075, 0.095], ["O", 0.1621, 0.6582, 0.9362], ["Hf", 0.0455, 0.0113, 0.4177], ["O", 0.211, 0.9889, 0.4067], ["Sr", 0.0745, 0.2828, 0.7243], ["O", 0.3081, 0.549, 0.7299], ["O", 0.87, 0.0589, 0.4813], ["O", 0.7793, 0.2875, 0.3226], ["O", 0.0425, 0.1666, 0.3412], ["O", 0.3292, 0.7061, 0.514], ["Sr", 0.0478, 0.7368, 0.1052], ["Hf", 0.0068, 0.3105, 0.0204], ["Sr", 0.9516, 0.7493, 0.3868], ["Hf", 0.714, 0.9797, 0.4773], ["O", 0.6822, 0.5405, 0.1406], ["Hf", 0.7701, 0.6706, 0.0816], ["Sr", 0.4015, 0.0619, 0.4091], ["O", 0.3313, 0.9982, 0.796], ["O", 0.4134, 0.9503, 0.2432], ["O", 0.2179, 0.3197, 0.3055], ["Sr", 0.3634, 0.3625, 0.6509], ["Hf", 0.3833, 0.3564, 0.3561], ["O", 0.867, 0.9875, 0.9557], ["Sr", 0.2903, 0.804, 0.3338], ["O", 0.9001, 0.6687, 0.9759]]}, "structure_after_r2scan": {"lattice_angstrom": [[12.133, 0.06, 0.281], [0.06, 12.078, 0.164], [0.281, 0.164, 11.451]], "sites_fractional": [["O", 0.0268, 0.1427, 0.07], ["O", 0.205, 0.778, 0.6848], ["Sr", 0.2873, 0.8204, 0.8848], ["O", 0.0836, 0.3625, 0.5057], ["Sr", 0.8528, 0.0877, 0.2158], ["Sr", 0.6889, 0.4582, 0.5901], ["O", 0.2463, 0.3187, 0.8222], ["Sr", 0.3199, 0.3511, 0.0772], ["O", 0.3741, 0.4679, 0.2382], ["O", 0.3106, 0.1461, 0.0346], ["Hf", 0.9103, 0.0046, 0.6653], ["O", 0.6826, 0.0262, 0.3255], ["Sr", 0.6033, 0.8406, 0.2869], ["O", 0.0002, 0.8974, 0.5522], ["O", 0.3149, 0.246, 0.4982], ["Hf", 0.2058, 0.5156, 0.8752], ["Hf", 0.8044, 0.257, 0.7641], ["Sr", 0.5264, 0.0206, 0.7449], ["O", 0.8822, 0.4987, 0.4577], ["Hf", 0.5617, 0.3006, 0.8557], ["O", 0.5192, 0.322, 0.0198], ["Sr", 0.8926, 0.2758, 0.4693], ["Sr", 0.8732, 0.4987, 0.8716], ["Hf", 0.2905, 0.1558, 0.8655], ["O", 0.5626, 0.6177, 0.5764], ["O", 0.1289, 0.1205, 0.8362], ["O", 0.1284, 0.9244, 0.0093], ["O", 0.8693, 0.1019, 0.8108], ["O", 0.7111, 0.1382, 0.0746], ["O", 0.4419, 0.2062, 0.7944], ["Sr", 0.6965, 0.7467, 0.6644], ["O", 0.8645, 0.6152, 0.6758], ["O", 0.3526, 0.5177, 0.9489], ["Hf", 0.0207, 0.0224, 0.9348], ["O", 0.756, 0.9431, 0.6715], ["O", 0.0913, 0.6202, 0.5193], ["O", 0.4224, 0.7604, 0.042], ["O", 0.7227, 0.3668, 0.8632], ["O", 0.0233, 0.1242, 0.5982], ["O", 0.4675, 0.223, 0.2953], ["Sr", 0.6264, 0.223, 0.4216], ["Sr", 0.4992, 0.566, 0.1041], ["Hf", 0.7397, 0.0484, 0.9429], ["Hf", 0.9734, 0.513, 0.5958], ["O", 0.7298, 0.2556, 0.6107], ["O", 0.8957, 0.3763, 0.6708], ["O", 0.8666, 0.6886, 0.2034], ["Sr", 0.8348, 0.4907, 0.2633], ["O", 0.0114, 0.9386, 0.2863], ["Hf", 0.4667, 0.5886, 0.4462], ["Sr", 0.1777, 0.9771, 0.6596], ["O", 0.5059, 0.8127, 0.7959], ["O", 0.0707, 0.509, 0.7515], ["O", 0.7122, 0.8212, 0.4643], ["O", 0.5604, 0.0386, 0.5371], ["O", 0.507, 0.6627, 0.2969], ["O", 0.3199, 0.4963, 0.4778], ["O", 0.1388, 0.6949, 0.2587], ["Sr", 0.4795, 0.6017, 0.7934], ["Hf", 0.5585, 0.8089, 0.9594], ["O", 0.5241, 0.416, 0.4432], ["O", 0.1356, 0.4155, 0.0111], ["O", 0.5925, 0.9752, 0.9485], ["Hf", 0.1604, 0.2342, 0.4307], ["O", 0.9026, 0.3878, 0.0973], ["O", 0.643, 0.6699, 0.9216], ["Sr", 0.7046, 0.3339, 0.1035], ["O", 0.0055, 0.9291, 0.7863], ["Hf", 0.2382, 0.6497, 0.5892], ["Sr", 0.1784, 0.0458, 0.173], ["O", 0.9435, 0.2986, 0.8773], ["Sr", 0.4991, 0.0991, 0.1228], ["O", 0.6647, 0.1643, 0.8317], ["O", 0.5378, 0.4204, 0.7401], ["Sr", 0.1702, 0.514, 0.3361], ["Sr", 0.0152, 0.7277, 0.7734], ["O", 0.6691, 0.8125, 0.0947], ["O", 0.154, 0.6642, 0.9196], ["Hf", 0.0245, 0.0207, 0.4275], ["O", 0.1908, 0.0543, 0.438], ["Sr", 0.0808, 0.2873, 0.7193], ["O", 0.3005, 0.5573, 0.718], ["O", 0.8583, 0.0576, 0.481], ["O", 0.7711, 0.2946, 0.3052], ["O", 0.0294, 0.1746, 0.3432], ["O", 0.3486, 0.7127, 0.4739], ["Sr", 0.0421, 0.7438, 0.0862], ["Hf", 0.0163, 0.3041, 0.0225], ["Sr", 0.9709, 0.7492, 0.3813], ["Hf", 0.7091, 0.978, 0.49], ["O", 0.7024, 0.539, 0.1168], ["Hf", 0.7684, 0.6832, 0.0667], ["Sr", 0.3971, 0.0576, 0.4214], ["O", 0.3251, 0.0095, 0.7898], ["O", 0.407, 0.9546, 0.2496], ["O", 0.2283, 0.3081, 0.2927], ["Sr", 0.3691, 0.3692, 0.6555], ["Hf", 0.3888, 0.3531, 0.3625], ["O", 0.8725, 0.976, 0.0124], ["Sr", 0.3283, 0.7698, 0.2524], ["O", 0.8937, 0.6815, 0.9503]]}, "run_times": ["r²SCAN and HSE06 on the channel's crystal in our DFT code (4 atoms): 11 s on 16 vCPUs (Intel Xeon).", "melt, quench and vibrations of the glass with PET-MAD, 6 runs (101 atoms): 1,459 to 1,551 s each on 4 vCPUs (AMD EPYC).", "r²SCAN relaxation of the glass in our DFT code, 6 runs (101 atoms): 190 to 636 s each on 16 vCPUs (AMD EPYC, Intel Xeon).", "levels of the glass in our DFT code, once with HSE06 and twice with dielectric-dependent PBE0, 6 runs (101 atoms): 449 to 887 s each on 16 vCPUs (AMD EPYC, Intel Xeon).", "melt and quench of the insulator on the channel with PET-MAD, 10 runs (285 atoms): 770 to 1,426 s each on 16 vCPUs (AMD EPYC, Intel Xeon).", "r²SCAN relaxation of the stack in our DFT code, 10 runs (375 atoms): 594 to 1,557 s each on 16 vCPUs (AMD EPYC, Intel Xeon)."]}